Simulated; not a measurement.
{"formula": "Mg2RhAu6", "space_group": "C2/m", "property": "orbital make-up of the electronic states", "method": {"name": "r²SCAN, with Löwdin's projections of the states", "program": "our DFT code", "known_error": "In our tests on 61 crystals, our DFT code and VASP agreed within 0.05 eV on a centre and 1 point on a share nine times in ten, but another choice of orbitals often changes a share by 10 to 60% of itself, and typically moves a centre by 0.1 eV, or by 0.3 for an early metal's d and 0.7 for a metal's p."}, "notes": ["Our DFT code projects the states on free atoms' orbitals, made orthogonal by Löwdin's method, and our own script averages over energy, so counts and shares are approximate.", "A shell's centre is the mean energy of the middle 80% of its filled states, over all its element's atoms, and its marks are the means around their 10% and 90% points. Its count includes its share of the bonds, so a formally empty shell has one too.", "Energies are from the Fermi level, and states are counted down to −12 eV. A shell may have gaps between its marks, so its centre is a mean and needn't be a level. Weight in a distant band can pull a mark far out, and the centre too.", "Densities of states are of both spins, and are converged to about 5%, except beside narrow peaks and in dips. Those at the Fermi level are averaged over about 0.1 eV, so beside a steep edge they take in its tail.", "These states are calculated without spin–orbit coupling, which would split Au 5d."], "caution": "Some of these results are doubtful; see the notes after them.", "structure": {"cell": {"a": 12.388, "b": 3.975, "c": 6.508, "beta": 108.53}, "sites": [["Mg", "4i", 0.4449, 0, 0.6913], ["Rh", "2a", 0, 0, 0], ["Au", "4i", 0.1039, 0, 0.6658], ["Au", "4i", 0.2167, 0, 0.3354], ["Au", "4i", 0.3349, 0, 0.9996]], "relaxed_in": "r²SCAN", "starting_structure": "a calculated one from the Alexandria database"}, "values": {"filled_shells": {"Rh 4d": {"electrons_per_atom": 8.7, "centre_eV": -1.68, "lower_mark_eV": -4.6, "upper_mark_eV": -0.6}, "Au 5d": {"electrons_per_atom": 9.8, "centre_eV": -4.56, "lower_mark_eV": -6.3, "upper_mark_eV": -2.6}}, "states_at_the_fermi_level_per_eV_per_atom": 0.35, "mean_states_per_eV_per_atom_in_ranges_from_the_fermi_level": {"−1.5 to 0 eV": 0.67, "−0.3 to 0 eV": 0.41, "0 to 0.3 eV": 0.29, "0 to 1.5 eV": 0.28}, "shares_at_the_fermi_level_percent": {"Rh 4d": 28, "Au 5d": 16, "the rest": 56}, "states_at_the_fermi_level_per_eV_per_atom_of_its_element": {"Rh 4d": 0.87, "Au 5d": 0.082}}, "ground_state": {"method": "r²SCAN", "program": "our DFT code", "energy_above_hull_meV_per_atom": 41, "magnetic_order": "none"}, "notes_on_the_results": {"notes": ["Within 1.5 eV of the Fermi level the density of states, per eV and atom and averaged over about 0.1 eV, is highest (1.21) at the lower end of that range. Within 1.5 eV of the Fermi level it is lowest (0.25) at +1.40 eV.", "The rest of the states lies in shells that aren't named, such as most elements' outer s, or in no orbital, as between the atoms. At the Fermi level it is so large that the named shells are a poor description. Most metals' empty p shells aren't projected on, so their neighbours' counts and shares take in part of that weight."]}, "run_times": {"this_property": ["Our DFT code, r²SCAN single point with density of states (9 atoms, 600 k-points, 3,179-point k-mesh for the density of states): 1.7 min on 16 vCPUs (Intel Xeon)."]}}